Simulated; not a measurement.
{"formula": "LaIr2Si2", "space_group": "I4/mmm", "property": "Raman spectrum", "method": {"name": "harmonic modes at Γ, from force constants by perturbation theory in r²SCAN", "program": "The DFT code, with our own scripts for the modes and their symmetries", "known_error": "In our tests on 8 metals, half of 23 measured Raman lines were met within 2.1%, but three were 13 to 15% off."}, "notes": ["Only a few kinds of bond are examined in naming a mode's motion, so it may also stretch others.", "The lines' areas aren't calculated.", "The k-points can move a metal's low modes far: in our tests a denser mesh raised one by half in one metal, and made a large imaginary one real in another.", "The values leave out spin–orbit coupling."], "caution": "Some of these results are doubtful; see the notes after them.", "values": {"lines_allowed_by_symmetry": 4, "strongest_line_cm-1": null, "strongest_line_percent_of_area": null, "strongest_line_efficiency_1e-9_per_cm_per_sr": null, "total_efficiency_1e-9_per_cm_per_sr": null, "lines": [{"frequency_cm-1": 120, "symmetry": "B1g", "kinetic_energy_and_motion": "Ir 100%"}, {"frequency_cm-1": 171, "symmetry": "Eg", "kinetic_energy_and_motion": "Ir 92%"}, {"frequency_cm-1": 358, "symmetry": "Eg", "kinetic_energy_and_motion": "Si 92%; stretches Ir–Si"}, {"frequency_cm-1": 408, "symmetry": "A1g", "kinetic_energy_and_motion": "Si 100%; stretches Ir–Si"}], "optical_modes_by_where_symmetry_allows_them": {"Raman": "A1g + B1g + 2Eg", "infrared": "2A2u + 2Eu"}}, "structure": {"cell": {"a": 4.127, "c": 10.37}, "sites": [["La", "2a", 0, 0, 0], ["Ir", "4d", 0, 0.5, 0.25], ["Si", "4e", 0, 0, 0.3704]], "relaxed_in": "r²SCAN", "starting_structure": "a measured one from the Crystallography Open Database"}, "ground_state": {"method": "r²SCAN", "program": "dft", "energy_above_hull_meV_per_atom": 0, "magnetic_order": "none"}, "notes_on_the_results": {"notes": ["In r²SCAN the crystal has no gap, so any laser would be in resonance.", "A separate calculation of its harmonic spectrum, by frozen waves, found no imaginary mode at its own wavevectors."]}, "run_times": {"this_property": ["r²SCAN DFPT Γ-point phonons with their ground state (5 atoms, 972 k-points): 76 s on 16 vCPUs (AMD EPYC)."]}}